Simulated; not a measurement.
{"formula": "Ba2Co2F11", "space_group": "P3_2", "property": "Bader charges", "method": {"name": "r²SCAN+U (U = 2.3 eV on Co), with Bader's analysis of the density", "program": "our DFT code", "known_error": "In our tests on over 100 crystals, our DFT code's and VASP's mean charges of an element differed by 0.01 e in the median, and by about 0.3 e at most, in perchlorates, where our DFT code's match a calculation with all the electrons."}, "notes": ["Sites are numbered by element in the order of the structure's list, and are given only where an element's atoms differ by 0.05 e or more.", "A Bader charge is not an oxidation state: in a salt it's usually smaller, and in an alloy it also counts how the atoms share the space.", "Our own script averages the atoms' charges, and gives any maximum of the density on a bond between two like atoms of a non-metal or metalloid to those atoms.", "The remaining notes are on the crystal's structure and ground state.", "In our tests on five chlorides and bromides, the gap in r²SCAN with a U was up to 1.5 eV too narrow. We have tested no fluoride, whose gap may be several eV too narrow.", "r²SCAN+U can choose the wrong magnetic order, or give one to a crystal that really has none."], "caution": "The crystal's structure or ground state is in some doubt; see the notes after the results.", "values": {"mean_charges_e": {"Ba": 1.77, "Co": 1.98, "F": -0.68}, "charges_of_unlike_sites_e": {"F1": -0.75, "F2": -0.42, "F3": -0.76, "F4": -0.72, "F5": -0.72, "F6": -0.72, "F7": -0.67, "F8": -0.74, "F9": -0.48, "F10": -0.76, "F11": -0.77}, "mean_basin_volumes_Å3": {"Ba": 24.6, "Co": 7.5, "F": 14.4}}, "structure": {"cell": {"a": 7.5, "c": 14.23}, "sites": [["Ba", "3a", 0.0215, 0.2261, 0], ["Ba", "3a", 0.496, 0.1677, 0.8293], ["Co", "3a", -0.0043, 0.7168, 0.9529], ["Co", "3a", 0.0828, 0.5348, 0.7715], ["F", "3a", -0.0192, 0.5491, 0.6524], ["F", "3a", 0.0382, 0.6126, 0.2356], ["F", "3a", 0.0196, 0.1412, 0.5623], ["F", "3a", 0.1647, 0.7908, 0.0657], ["F", "3a", 0.1697, 0.6171, 0.9113], ["F", "3a", 0.1983, 0.0302, 0.6791], ["F", "3a", 0.2273, 0.5494, 0.4232], ["F", "3a", 0.3843, 0.1003, 0.1648], ["F", "3a", 0.4003, 0.2931, 1.0175], ["F", "3a", 0.3831, 0.26, 0.4899], ["F", "3a", 0.553, 0.3862, 0.6728]], "relaxed_in": "r²SCAN+U (U = 2.3 eV on Co)", "starting_structure": "a calculated one from the Materials Project"}, "ground_state": {"method": "r²SCAN+U", "program": "our DFT code", "energy_above_hull_meV_per_atom": 137, "magnetic_order": "ferrimagnetic"}, "notes_on_the_results": {"notes": ["The basins leave out 3% of the cell, where the density is under 0.001 electrons per bohr³.", "The remaining notes are on the crystal's structure and ground state.", "The crystal's relaxation moved far from the starting structure.", "Another structure of this formula, one from the Materials Project in space group P3_2 too but with its atoms arranged differently, lies 31 meV per atom below the crystal."]}, "run_times": {"this_property": ["Our DFT code, r²SCAN+U single point with Bader charges (45 atoms, 72 k-points, spin-polarised): 3.8 min on 16 vCPUs (AMD EPYC)."]}}